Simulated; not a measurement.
{"formula": "Cd2GaSbO6", "space_group": "R3", "property": "refractive index and optical absorption", "method": {"name": "r²SCAN by independent particles, moved to HSE06's gap, without excitons, local fields, phonons or spin–orbit coupling", "program": "dft", "known_error": "In our tests on 54 crystals with direct gaps over 1.2 eV, it missed the refractive index measured below the gap by 3% on average, while Abbe numbers were about a quarter too high, and absorption near the edge was often only half the measured."}, "notes": ["If p, d or f levels of Sb form a band edge, spin–orbit coupling mixes them, which can brighten a weak or forbidden transition, though not one that parity forbids, and can shrink the spread between polarisations.", "The onsets share the error of HSE06's gap. In our tests on 31 oxides and halides of Zn, Cd, Ga, In, Ge, Sn or Sb, HSE06's gap was nearly always narrower than the measured one, by 0.55 eV on average.", "The remaining notes are on the crystal's structure and ground state.", "The gap of an oxide of Zn, Cd, In or tetravalent Sn in r²SCAN is often half the real one."], "structure": {"cell": {"a": 5.413, "c": 13.464}, "sites": [["Cd", "3a", 0, 0, 0], ["Cd", "3a", 0, 0, 0.4998], ["Ga", "3a", 0, 0, 0.2391], ["Sb", "3a", 0, 0, 0.7376], ["O", "9b", 0.0733, 0.3385, 0.8166], ["O", "9b", 0.0741, 0.7334, 0.316]], "relaxed_in": "r²SCAN", "starting_structure": "a calculated one from the Alexandria database"}, "values": {"refractive_index_at_long_wavelengths": 2.03, "electronic_permittivity": 4.12, "refractive_index_at_589_nm": 2.08, "refractive_index_at_589_nm_by_polarisation": {"across c": 2.09, "along c": 2.06}, "birefringence_at_long_wavelengths": 0.035, "birefringence_at_589_nm": 0.034, "abbe_number": null, "onset_of_direct_absorption_at_1_per_μm_eV": 3.51, "onset_above_band_gap_eV": 0.77, "onset_of_direct_absorption_at_10_per_μm_eV": 4.24, "direct_absorption_at_589_nm_per_μm": 0, "efficiency_of_an_ideal_solar_cell_0.5_μm_thick_by_direct_absorption_percent": 1.4}, "ground_state": {"method": "r²SCAN", "program": "dft", "energy_above_hull_meV_per_atom": 35, "magnetic_order": "none"}, "notes_on_the_results": {"notes": ["Every transition is moved up by 1.01 eV, which makes the least direct gap 2.74 eV, as in HSE06. That is also its band gap.", "The transition across r²SCAN's least direct gap, at Γ, is weak: its Kane energy 2|p|²/m is 0.03 eV, as a mean over polarisations (0.04 across c and 0.00 along c). That is summed over the 2 transitions within about 0.03 eV of the lowest. The first transition at that point whose mean Kane energy is 1 eV or more lies 0.73 eV higher.", "Direct absorption that is under 1 per μm, but can still matter in a thick piece, begins at the least direct gap of 2.74 eV.", "Some polarisation reaches 1 per μm at 3.48 eV, and at 3.67 eV all of them do, a spread of 0.20 eV. By axis, it is first reached at 3.67 eV across c and 3.48 eV along c.", "Up to 10 eV, the mean ε₂, smoothed by 0.1 eV, has a peak of 3.3 at 7.8 eV.", "The mean index rises by 0.0413 from 656 to 486 nm, for an Abbe number of 26.1, which doesn't count, since the crystal absorbs at or near those wavelengths.", "Sunlight (AM1.5G) offers 3.6 mA/cm² above the band gap of 2.74 eV, of which a film 500 nm thick on a mirror, with no reflection at its front, absorbs 0.6. With only the radiative loss of a perfect absorber with that gap, a film's efficiency would be 1.4%."]}, "run_times": {"this_property": ["HSE06 single point with band energies (10 atoms, 98 k-points, bands at 2 k-points): 29 s on 16 vCPUs (Intel Xeon).", "r²SCAN single point with independent-particle optics (10 atoms, 5×5×5 k-mesh, 79 bands, k·p interpolation between the k-points): 38 s on 4 vCPUs (Intel Xeon).", "r²SCAN single point with independent-particle optics (10 atoms, 5×5×5 k-mesh, 1 k-point for the optics, 15 empty bands): 18 s on 4 vCPUs (Intel Xeon).", "Together these used 11 vCPU-minutes."]}}